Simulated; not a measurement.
{"formula": "Na2TcBr6", "space_group": "P2_1/c", "property": "band gap", "method": {"name": "HSE06, without phonons or spin–orbit coupling", "program": "dft", "known_error": "In our one test on a magnet of a 4d or 5d metal HSE06's gap was about 2 eV wider than the measured one, and in 44 magnetic insulators of 3d metals it missed by 0.7 eV on average."}, "notes": ["Excitations within a partly filled d shell can absorb light far below this gap.", "Coordinates of k are in the reciprocal axes of the conventional cell.", "The remaining notes are on the crystal's structure and ground state.", "r²SCAN+rVV10 can choose the wrong magnetic order, or give one to a crystal that really has none."], "structure": {"cell": {"a": 6.794, "b": 7.207, "c": 11.917, "beta": 123.25}, "sites": [["Na", "4e", 0.2979, 0.0951, 0.7599], ["Tc", "2a", 0, 0, 0], ["Br", "4e", 0.1189, 0.025, 0.2406], ["Br", "4e", 0.2303, 0.7023, 0.0547], ["Br", "4e", 0.3586, 0.1865, 0.057]], "relaxed_in": "r²SCAN+rVV10", "starting_structure": "a calculated one from the Alexandria database"}, "values": {"band_gap_eV": 2.73, "gap_type": "indirect", "valence_top_at": "zone-boundary point k = (0, 0.5, 0)", "conduction_bottom_at": "zone-boundary point k = (0, 0, 0.5)", "least_direct_gap_eV": 2.78, "least_direct_gap_at": "zone-boundary point k = (0, 0, 0.5)"}, "ground_state": {"method": "r²SCAN+rVV10", "program": "dft", "energy_above_hull_meV_per_atom": 0, "band_gap_eV": 1.79, "magnetic_order": "antiferromagnetic"}, "run_times": {"this_property": ["HSE06 single point with band energies (18 atoms, 18 k-points, bands at 9 k-points, spin-polarised): 70 s on 16 vCPUs (Intel Xeon)."]}}